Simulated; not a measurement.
{"formula": "K2Sn2O3", "space_group": "I2_13", "property": "effective masses", "method": {"name": "r²SCAN without spin–orbit coupling or phonons, as the bare bands' conductivity masses, averaged over each edge's carriers at 300 K", "program": "The DFT code and BoltzTraP2 26.3.1", "known_error": "In our tests against HSE06 with spin–orbit coupling, r²SCAN's mean masses were 8% off for the electrons of 12 semiconductors and 13% off for the holes of nine, which were mostly too light."}, "notes": ["The distance to the next band is the least at one k-point, among the states within 0.1 eV of the edge.", "Spin–orbit coupling on its heavy atoms can change the masses markedly.", "Coordinates of k are in the reciprocal axes of the conventional cell.", "The remaining notes are on the crystal's structure and ground state.", "The gap in r²SCAN is typically 20 to 30% too narrow, by our tests."], "structure": {"cell": {"a": 8.362}, "sites": [["K", "8a", 0.0093, 0.0093, 0.0093], ["Sn", "8a", 0.2449, 0.2449, 0.2449], ["O", "12b", 0.2668, 0, 0.25]], "relaxed_in": "r²SCAN", "starting_structure": "a calculated one from the Materials Project"}, "values": {"electron_mass_mₑ": 0.95, "electron_density_of_states_mass_mₑ": 2.5, "effective_density_of_conduction_states_at_300_K_per_cm3": 1e+20, "conduction_bottom_at": "near k = (0.83, 0, 0)", "distance_to_the_next_conduction_band_eV": 0.0, "hole_mass_mₑ": 0.27, "hole_density_of_states_mass_mₑ": 0.26, "effective_density_of_valence_states_at_300_K_per_cm3": 3.4e+18, "valence_top_at": "H", "distance_to_the_next_valence_band_eV": 2.07}, "ground_state": {"method": "r²SCAN", "program": "dft", "energy_above_hull_meV_per_atom": 0, "magnetic_order": "none"}, "run_times": {"this_property": ["r²SCAN single point with band energies, 3 runs (14 atoms, 32 k-points): from 9 s (bands at 1 k-point) to 15 s (bands at 34 k-points) on 4 vCPUs (AMD EPYC), summing to 38 s.", "r²SCAN single point with band energies, 4 runs (14 atoms, 32 k-points): from 15 s (bands at 104 k-points) to 28 s (bands at 251 k-points) on 16 vCPUs (AMD EPYC), summing to 87 s.", "BoltzTraP2, band interpolation and Boltzmann transport (14 atoms, 4 bands, 379 irreducible k-points): 7 s on 4 vCPUs (AMD EPYC).", "Together these used 26 vCPU-minutes."]}}